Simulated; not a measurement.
{"material": "amorphous SiO₂/largely crystalline HfO₂ with an oxide layer of 75% Al and 25% Zr", "family": "dipole layers between amorphous silica and largely crystalline hafnia", "design": {"dopant": "Al", "codopant": "Zr", "share": 25}, "added_cations_1e14_per_cm2": {"Al": 5.44, "Zr": 1.81}, "method": "Learned potentials made this structure. NEP89 quenched the two films, and PET-MAD relaxed them, and then, with every mass set to 25 u, melted the middle of the stack at 5000 K, held it at 3200 K for 4.5 ps, cooled it to 1400 K in 9 ps and then to 100 K, and relaxed it. r²SCAN at 500 eV (PAW, Γ point, dipole correction) then relaxed it for up to 12 steps, towards 0.12 eV/Å. Atoms tagged 0 stayed where the potentials put them, and those tagged 2 moved as one body. The undoped stacks' and crystalline oxides' values were calculated beforehand in the DFT code, with the same PAW files. A threshold shift is the vacuum step of a blank, which is the same stack with a layer of HfO₂, less this stack's.", "check_against_measurements": "This method missed its check: for six elements, differences between mean shifts were 0.32 V off, where 0.25 was allowed and predicting no change gives 0.44. That supports a large change's direction, and not its size. The other quantities are unchecked. Measured with Al alone, in other stacks: +40 mV for each 10¹⁴/cm² (Suarez-Segovia et al., IEEE Electron Device Letters), and +0.12 V for 0.56 nm of its oxide (Zheng et al., IEEE Transactions on Electron Devices, 2022). No measured shift was compared for Zr.", "limits": "There is no silicon channel, gate metal or fixed charge, and the layer was put at the interface by hand. The potentials have no explicit long-range electrostatics. PET-MAD's energies favour large dipoles more than r²SCAN's do, so it probably exaggerates differences between layers. The slab's free faces can set its gap. The melt's height is fixed by an assumed volume for each oxide, which the added thickness mostly repeats.", "note": "This is one small glass. Its step scatters from glass to glass by 0.6 to 1.2 V, depending on the layer, so only the mean of many is a prediction. A state's shares are as the DFT code divides it among the atoms, and another division would give other shares.", "zero_of_the_shifts": "The blank only adds HfO₂ to HfO₂, which should shift nothing, yet its vacuum step lies 0.26 ± 0.05 V from that of the stack with no layer, for an unknown cause. So the zero of these shifts is unsure by about that much, and those from the blank were mostly more negative than the measured ones.", "threshold_shift_of_all_cells_V": {"mean": 0.137, "standard_error": 0.077, "cells": 126, "mean_from_the_stack_with_no_layer": 0.397}, "r2SCAN": {"vacuum_step_hafnia_less_silica_eV": -2.229, "slab_gap_eV": 3.442, "highest_filled_state_shares": {"O": 0.95, "Si": 0.04, "Hf": 0.0, "Al": 0.01, "Zr": 0.0}, "lowest_empty_state_shares": {"O": 0.46, "Si": 0.02, "Hf": 0.2, "Al": 0.03, "Zr": 0.29}, "threshold_shift_V": 0.367, "largest_force_left_eV_per_angstrom": 0.106, "dopants": {"Al": {"effective_coordination_number": 3.8, "oxygen_bond_angstrom": 1.784, "share_of_its_oxygens_on_Si": 0.61, "share_of_its_oxygens_on_Hf": 0.48}, "Zr": {"effective_coordination_number": 4.35, "oxygen_bond_angstrom": 2.063, "share_of_its_oxygens_on_Si": 0.2, "share_of_its_oxygens_on_Hf": 0.7}}, "Si_O_Si_bridges": 41, "oxygens_on_one_Si": 15, "O_O_bonds": 0}, "structure_from_the_learned_potentials": {"cell_angstrom": [10.5, 10.5, 29.0], "elements": "O O O O Si O Si O O O O O Si O O Si Si Si O Si Si O O O Si O Si O O Si O O O Si O O O O O Si Si O O Si O O O O O Si Si O O O O O O Si Si O Si O O O Si Si O O Si O O Si O Hf Hf O O O O O O O O O O O O Hf O O Hf Hf O O O Hf Hf O O Hf O Hf Hf O Hf Hf Hf Hf O O Hf O Hf O O O O O O O O O O Hf O O O O Hf Hf Hf Hf O O O O Hf O Hf O O Hf O O O O O O Al Al O Al Zr O Zr Al O O Al Al O O O O O", "tags": "010011110010000101000110111100010010000011101100100010111111000110101101212112222211122112221222111211121121112222121111211121222112122222212111111111111111111111111", "positions_angstrom": [[7.958, 3.794, 7.838], [6.239, 8.628, 10.21], [5.118, 6.359, 5.538], [9.864, 5.05, 6.287], [3.05, 9.384, 9.851], [0.64, 3.27, 9.905], [3.544, 4.512, 10.844], [5.619, 9.306, 12.682], [9.252, 0.925, 7.989], [0.346, 1.408, 5.856], [4.673, 5.538, 10.486], [6.62, 9.999, 7.852], [1.799, 3.466, 8.8], [5.679, 4.941, 7.626], [5.818, 0.955, 5.679], [0.83, 0.287, 11.439], [1.825, 1.175, 6.534], [5.296, 8.283, 11.46], [1.164, 7.209, 6.745], [4.845, 2.131, 6.229], [5.746, 4.946, 5.994], [6.441, 3.784, 9.903], [6.231, 4.655, 12.605], [1.703, 10.051, 6.539], [10.338, 3.083, 11.243], [5.904, 6.89, 12.059], [10.273, 4.966, 13.691], [7.703, 6.405, 9.959], [5.318, 7.782, 7.867], [0.31, 5.913, 7.319], [3.46, 8.271, 6.193], [0.796, 1.9, 12.054], [8.858, 8.914, 9.018], [5.643, 9.071, 8.801], [3.74, 8.342, 10.958], [2.117, 8.838, 8.618], [7.311, 4.863, 5.529], [4.976, 3.59, 5.477], [1.847, 2.175, 7.822], [2.095, 8.552, 7.019], [8.999, 7.322, 9.606], [8.842, 1.196, 13.002], [7.864, 0.428, 10.438], [9.296, 1.217, 6.36], [6.127, 7.368, 14.383], [3.193, 3.672, 9.516], [4.357, 10.012, 9.119], [9.771, 6.56, 8.344], [9.792, 6.526, 13.912], [6.4, 3.652, 8.31], [5.002, 7.804, 6.267], [8.697, 2.614, 5.784], [9.8, 7.522, 11.027], [8.28, 0.032, 5.81], [10.36, 0.278, 10.185], [6.465, 1.855, 12.175], [2.294, 5.369, 11.493], [9.0, 10.493, 9.327], [7.936, 1.514, 11.665], [1.935, 7.498, 13.164], [6.719, 10.214, 6.214], [3.318, 1.574, 5.956], [5.481, 2.404, 7.74], [8.818, 2.704, 10.967], [6.723, 8.875, 13.802], [8.514, 4.124, 6.341], [2.281, 10.454, 10.789], [6.064, 8.851, 5.59], [5.567, 5.939, 13.474], [10.219, 4.394, 12.187], [1.253, 4.799, 8.051], [2.404, 5.986, 12.986], [6.378, 2.365, 21.699], [5.323, 9.391, 18.988], [7.843, 2.363, 23.092], [10.337, 0.582, 19.884], [5.819, 0.215, 17.315], [1.125, 5.866, 21.702], [1.126, 9.37, 21.699], [1.128, 2.368, 21.708], [9.101, 9.378, 21.501], [3.89, 7.619, 23.458], [4.323, 2.549, 17.991], [6.456, 2.982, 16.769], [0.055, 4.141, 19.855], [6.696, 4.111, 23.521], [3.853, 9.38, 21.502], [4.657, 3.697, 16.17], [9.617, 9.424, 17.4], [3.888, 4.117, 23.468], [5.266, 7.614, 21.992], [7.848, 5.862, 23.09], [7.369, 9.167, 18.907], [1.451, 7.618, 23.511], [9.104, 2.366, 21.509], [5.26, 0.616, 21.991], [8.356, 3.708, 16.581], [5.709, 5.163, 15.034], [1.539, 1.956, 18.295], [0.01, 0.618, 21.994], [5.379, 0.852, 19.855], [2.007, 9.262, 14.11], [6.332, 6.69, 16.356], [6.701, 7.613, 23.517], [0.574, 5.956, 19.157], [9.275, 9.422, 19.379], [7.848, 9.367, 23.088], [9.773, 2.404, 19.148], [4.615, 2.744, 14.331], [9.448, 3.836, 14.604], [2.598, 5.866, 23.088], [6.375, 9.365, 21.702], [2.596, 2.367, 23.096], [9.135, 4.117, 23.465], [0.095, 6.393, 17.323], [1.444, 0.615, 23.52], [8.524, 1.511, 15.8], [5.227, 8.235, 17.18], [10.379, 7.732, 19.819], [5.382, 4.043, 19.853], [9.135, 0.615, 23.466], [5.103, 7.531, 19.82], [8.07, 3.585, 18.649], [4.38, 5.739, 19.342], [6.692, 0.616, 23.517], [1.446, 4.943, 13.928], [3.886, 0.618, 23.464], [1.447, 4.119, 23.523], [0.013, 7.618, 21.989], [6.331, 2.428, 18.79], [3.243, 1.47, 19.246], [0.012, 4.115, 21.997], [2.483, 5.755, 18.953], [9.102, 5.868, 21.505], [9.14, 7.619, 23.458], [3.855, 5.863, 21.505], [2.597, 9.37, 23.086], [3.853, 2.37, 21.51], [5.26, 4.112, 21.996], [8.132, 1.123, 18.514], [6.377, 5.861, 21.706], [7.815, 10.355, 16.808], [3.448, 10.191, 18.619], [5.018, 5.418, 17.434], [0.42, 9.648, 12.556], [3.779, 3.329, 12.029], [2.663, 0.613, 13.483], [10.196, 3.21, 17.242], [6.426, 5.394, 10.667], [9.76, 8.127, 12.636], [3.925, 5.88, 13.514], [5.421, 3.059, 12.735], [9.68, 7.584, 16.056], [8.242, 8.705, 13.348], [2.54, 2.445, 13.796], [9.541, 1.897, 14.417], [8.07, 5.663, 16.475], [6.426, 9.914, 15.031], [4.98, 9.661, 16.105], [1.212, 2.512, 16.626], [0.743, 1.846, 14.994], [7.789, 8.216, 16.268], [0.413, 8.799, 15.14], [2.668, 3.212, 15.886], [3.485, 9.358, 15.355]]}, "structure_after_r2SCAN": {"cell_angstrom": [10.5, 10.5, 29.0], "elements": "O O O O Si O Si O O O O O Si O O Si Si Si O Si Si O O O Si O Si O O Si O O O Si O O O O O Si Si O O Si O O O O O Si Si O O O O O O Si Si O Si O O O Si Si O O Si O O Si O Hf Hf O O O O O O O O O O O O Hf O O Hf Hf O O O Hf Hf O O Hf O Hf Hf O Hf Hf Hf Hf O O Hf O Hf O O O O O O O O O O Hf O O O O Hf Hf Hf Hf O O O O Hf O Hf O O Hf O O O O O O Al Al O Al Zr O Zr Al O O Al Al O O O O O", "tags": "010011110010000101000110111100010010000011101100100010111111000110101101212112222211122112221222111211121121112222121111211121222112122222212111111111111111111111111", "positions_angstrom": [[7.958, 3.794, 7.838], [6.257, 8.64, 10.199], [5.118, 6.359, 5.538], [9.864, 5.05, 6.287], [3.053, 9.399, 9.834], [0.642, 3.237, 9.874], [3.634, 4.546, 10.762], [5.69, 9.312, 12.665], [9.252, 0.925, 7.989], [0.346, 1.408, 5.856], [4.74, 5.581, 10.365], [6.62, 9.999, 7.852], [1.799, 3.466, 8.8], [5.679, 4.941, 7.626], [5.818, 0.955, 5.679], [0.886, 0.314, 11.397], [1.825, 1.175, 6.534], [5.308, 8.312, 11.443], [1.164, 7.209, 6.745], [4.845, 2.131, 6.229], [5.746, 4.946, 5.994], [6.454, 3.773, 9.907], [6.375, 4.692, 12.487], [1.703, 10.051, 6.539], [10.384, 3.091, 11.231], [5.882, 6.904, 12.012], [10.425, 4.965, 13.619], [7.759, 6.431, 9.992], [5.318, 7.782, 7.867], [0.31, 5.913, 7.319], [3.46, 8.271, 6.193], [0.85, 1.914, 12.032], [8.858, 8.914, 9.018], [5.643, 9.071, 8.801], [3.743, 8.387, 10.974], [2.117, 8.838, 8.618], [7.311, 4.863, 5.529], [4.976, 3.59, 5.477], [1.847, 2.175, 7.822], [2.095, 8.552, 7.019], [9.05, 7.336, 9.605], [8.975, 1.136, 12.966], [7.902, 0.426, 10.423], [9.296, 1.217, 6.36], [6.311, 7.361, 14.292], [3.206, 3.682, 9.483], [4.357, 10.012, 9.119], [9.771, 6.56, 8.344], [9.965, 6.526, 13.856], [6.4, 3.652, 8.31], [5.002, 7.804, 6.267], [8.697, 2.614, 5.784], [9.927, 7.528, 10.977], [8.28, 0.032, 5.81], [10.383, 0.272, 10.176], [6.57, 1.801, 12.188], [2.415, 5.394, 11.468], [9.025, 10.488, 9.313], [8.031, 1.477, 11.664], [2.16, 7.493, 13.158], [6.719, 10.214, 6.214], [3.318, 1.574, 5.956], [5.481, 2.404, 7.74], [8.858, 2.719, 11.004], [6.869, 8.875, 13.705], [8.514, 4.124, 6.341], [2.326, 10.532, 10.719], [6.064, 8.851, 5.59], [5.706, 5.941, 13.412], [10.329, 4.447, 12.106], [1.253, 4.799, 8.051], [2.566, 5.968, 12.971], [6.824, 2.217, 21.526], [5.662, 9.253, 18.873], [8.289, 2.215, 22.918], [10.742, 0.432, 19.719], [6.167, 0.209, 17.243], [1.571, 5.718, 21.529], [1.571, 9.222, 21.526], [1.574, 2.221, 21.536], [9.547, 9.231, 21.328], [4.335, 7.471, 23.285], [4.609, 2.436, 17.84], [6.745, 2.941, 16.62], [0.446, 3.998, 19.7], [7.141, 3.963, 23.348], [4.298, 9.232, 21.329], [4.932, 3.659, 16.049], [9.941, 9.285, 17.262], [4.333, 3.969, 23.295], [5.711, 7.466, 21.819], [8.294, 5.714, 22.917], [7.699, 9.034, 18.737], [1.896, 7.47, 23.338], [9.549, 2.218, 21.336], [5.705, 0.468, 21.818], [8.642, 3.669, 16.503], [5.987, 5.144, 14.921], [1.848, 1.842, 18.137], [0.455, 0.471, 21.82], [5.722, 0.714, 19.717], [2.234, 9.291, 14.021], [6.618, 6.659, 16.232], [7.146, 7.466, 23.344], [0.916, 5.819, 18.972], [9.618, 9.307, 19.221], [8.294, 9.219, 22.915], [10.124, 2.264, 19.013], [4.826, 2.772, 14.207], [9.637, 3.797, 14.512], [3.043, 5.718, 22.915], [6.821, 9.217, 21.529], [3.042, 2.219, 22.923], [9.581, 3.97, 23.292], [0.425, 6.231, 17.143], [1.889, 0.468, 23.347], [8.825, 1.436, 15.733], [5.514, 8.229, 17.038], [10.759, 7.604, 19.648], [5.742, 3.894, 19.677], [9.58, 0.467, 23.293], [5.513, 7.367, 19.655], [8.382, 3.406, 18.544], [4.724, 5.592, 19.208], [7.138, 0.468, 23.344], [1.584, 4.922, 13.873], [4.331, 0.471, 23.291], [1.893, 3.972, 23.35], [0.458, 7.47, 21.816], [6.651, 2.239, 18.594], [3.552, 1.351, 19.089], [0.457, 3.967, 21.824], [2.827, 5.628, 18.811], [9.548, 5.72, 21.332], [9.585, 7.472, 23.285], [4.301, 5.715, 21.332], [3.042, 9.222, 22.913], [4.298, 2.223, 21.337], [5.706, 3.964, 21.823], [8.5, 0.948, 18.417], [6.822, 5.714, 21.533], [8.12, 10.252, 16.67], [3.794, 10.086, 18.448], [5.321, 5.369, 17.292], [0.576, 9.647, 12.511], [3.921, 3.367, 11.939], [2.859, 0.65, 13.362], [10.497, 3.157, 17.135], [6.482, 5.414, 10.622], [9.906, 8.153, 12.572], [4.065, 5.784, 13.55], [5.576, 3.09, 12.592], [9.982, 7.523, 15.973], [8.363, 8.715, 13.192], [2.761, 2.476, 13.7], [9.778, 1.851, 14.32], [8.337, 5.621, 16.439], [6.647, 9.901, 14.954], [5.208, 9.699, 16.04], [1.494, 2.469, 16.507], [0.985, 1.848, 14.885], [8.079, 8.167, 16.081], [0.637, 8.789, 15.014], [2.927, 3.206, 15.792], [3.7, 9.444, 15.287]]}, "run_times": ["melt and quench of 2 cells with the learned potential PET-MAD, 64 runs (165 atoms): 2,112 to 6,407 s each on 4 vCPUs (AMD EPYC, Intel Xeon).", "r²SCAN relaxation, 128 runs (165 atoms): 99 to 1,020 s each on 16 vCPUs (AMD EPYC, Intel Xeon).", "HSE06 single point, 3 runs (165 atoms): 383 to 416 s each on 16 vCPUs (AMD EPYC)."]}